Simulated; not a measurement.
{"formula": "La2Pt4Sn3Sb", "space_group": "P-4m2", "property": "optical response and colour of a metal", "method": {"name": "r²SCAN", "program": "dft", "known_error": "In our tests on 21 metals, its reflectance near 633 nm missed the measured one by 4 percentage points in the median, but by 19 to 28 in copper, TiN and AuAl₂, and in an earlier test by 38 in VN."}, "notes": ["The spectrum is that of independent particles, without local fields or spin–orbit coupling. The free electrons' damping isn't calculated, but taken as 0.1 eV. The transitions between bands are smeared by 0.1 eV, and their lifetimes, which would smooth peaks and dips, are left out.", "A reflectance is a flat surface's at normal incidence, and the colour is that of its mirror reflection in daylight. They and ε are means over polarisations. The film is free-standing and has that mean ε, and the sunlight is AM1.5G. The sphere is far smaller than the wavelength, and a value for a range is a mean over photon energy.", "r²SCAN misplaces the f levels of La, so the transitions from or to them are unreliable.", "The lowest plasmon is taken as the first energy at which ε₁ rises through zero with an ε₂ under 2, or under 5 if that zero is sharp. The strongest peak of energy loss can lie far higher. Over 8 eV ε₁ often grazes zero, so the plasmon can be many eV wide, and another zero could have counted. Its energy hasn't been tested against measurement."], "structure": {"cell": {"a": 4.686, "c": 10.424}, "sites": [["La", "2g", 0, 0.5, 0.2405], ["Pt", "1a", 0, 0, 0], ["Pt", "1b", 0.5, 0.5, 0], ["Pt", "2g", 0, 0.5, 0.6236], ["Sn", "1c", 0.5, 0.5, 0.5], ["Sn", "2g", 0, 0.5, 0.8749], ["Sb", "1d", 0, 0, 0.5]], "relaxed_in": "r²SCAN", "starting_structure": "a calculated one from the Alexandria database"}, "values": {"unscreened_plasma_energy_of_free_electrons_eV": 4.26, "least_unscreened_plasma_energy_over_polarisations_eV": 2.99, "polarisation_of_plasmon_and_onset": "across c", "lowest_plasmon_eV": 12.17, "interband_onset_eV": null, "reflectance_percent": {"450 nm": 39, "550 nm": 50, "633 nm": 55, "650 nm": 55}, "permittivity_at_633_nm": {"ε1": -3.8, "ε2": 17}, "interband_ε2": {"0.5 eV": 68, "0.75 eV": 33, "1 eV": 24, "1.25 eV": 17, "1.5 eV": 19, "2 eV": 16, "3 eV": 10, "5 eV": 7.6}, "plasmonic_quality_−ε1/ε2_at_633_nm": 0.23, "colour_CIELAB": {"L*": 76, "a*": 1, "b*": 11, "C*": 11}, "sunlight_absorbed_by_an_opaque_piece_percent": 43, "daylight_through_a_10_nm_film_percent": 34, "width_of_hyperbolic_range_eV": 0.0, "absorption_of_a_small_sphere_in_water_um2_per_um3": {"400 to 700 nm": 20, "700 to 1350 nm": 7.1}, "mean_interband_ε2_from_800_to_2500_nm": 28}, "ground_state": {"method": "r²SCAN", "program": "dft", "energy_above_hull_meV_per_atom": 57, "magnetic_order": "none"}, "notes_on_the_results": {"notes": ["The free electrons' plasma energy is 4.26 eV (4.8 across c and 3.0 along c). The plasmon is given for light polarised across c, where the crystal conducts best. That polarisation's ε₁ first rises through zero at 1.43 eV, but with an ε₂ of 20 that is too damped to count as a plasmon. The lowest zero that is sharp, or has little loss, is the plasmon at 12.17 eV.", "For light polarised across c, the ε₂ of the transitions between bands is already over 1 at 0.3 eV, the lowest energy that is looked at, so no onset is given. A clear window, in which it stays under 1 just above the plasmon, is looked for only where the plasmon lies under 5 eV.", "At 633 nm, by axis, ε is −5.3 + 18i across c and −0.88 + 13i along c. Depending on the polarisation, it reflects 58% across c and 48% along c, a contrast of 10 points.", "The absorption of a small sphere of it in water has no strong, clear peak between 0.5 and 5 eV, but rises to 55 μm² per μm³ by 5 eV. The sphere's plasmon needs ε₁ near −3.5 and a small ε₂.", "From 4.80 eV to 5.61 eV, ε₁ is negative for one polarisation and positive for another, and that is the widest of several such stretches. But to count as hyperbolic it has to be larger in size than ε₂ in both, and no such range is 0.05 eV wide. Within that stretch it comes nearest at 5.41 eV, where ε is 1.8 + 8.4i across c and −1.6 + 7.7i along c."]}, "run_times": {"this_property": ["r²SCAN single point with independent-particle optics (10 atoms, 294 k-points, 147-point k-mesh for the optics, 187 bands, k·p interpolation between the k-points): 1.9 min on 4 vCPUs (AMD EPYC)."]}}